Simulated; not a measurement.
{"formula": "K2PmInCl6", "space_group": "R3", "property": "band gap", "method": {"name": "HSE06, without phonons or spin–orbit coupling", "program": "our DFT code"}, "notes": ["HSE06's band edges were sought on its k-mesh, at points where the ground state's bands lie at or near their edges, and where its own levels pointed to a narrower gap. So a place that symmetry doesn't fix is usually taken from those bands, and is only rough.", "Real 4f levels can lie within the gap, and absorb light below it.", "The gap with spin–orbit coupling isn't calculated, since our PAW files with 4f electrons in the core are only scalar-relativistic.", "Spin–orbit coupling, which is left out, may narrow this gap.", "Coordinates of k are in the reciprocal axes of the conventional cell.", "The remaining notes are on the crystal's structure and ground state.", "Pm is calculated as trivalent, with its 4f electrons held in the core, so their moment and levels are left out. Its PAW file is pslibrary's, regenerated with an added f projector that was set by agreement with VASP."], "structure": {"cell": {"a": 7.726, "c": 19.123}, "sites": [["K", "3a", 0, 0, 0], ["K", "3a", 0, 0, 0.4853], ["Pm", "3a", 0, 0, 0.7008], ["In", "3a", 0, 0, 0.2137], ["Cl", "9b", 0.0102, 0.3897, 0.4393], ["Cl", "9b", 0.062, 0.6721, 0.2768]], "relaxed_in": "r²SCAN+rVV10", "starting_structure": "a calculated one from the Alexandria database"}, "values": {"band_gap_eV": 4.44, "gap_type": "indirect", "valence_top_at": "zone-boundary point k = (0, 0, 1.5)", "conduction_bottom_at": "near k = (0.52, −0.11, 0.35)", "least_direct_gap_eV": 4.48, "least_direct_gap_at": "zone-boundary point k = (0, 0, 1.5)", "band_gap_with_spin_orbit_eV": null}, "ground_state": {"method": "r²SCAN+rVV10", "program": "our DFT code", "energy_above_hull_meV_per_atom": 87, "band_gap_eV": 3.8, "magnetic_order_without_4f_moments": "none"}, "notes_on_the_results": {"on_the_method": {"known_error": "In our tests on ten ionic halides to which it gave 4 to 6 eV, HSE06 was 1.1 to 2.6 eV narrower than the measured band gap."}}, "run_times": {"this_property": ["Our DFT code, HSE06 single point with band energies (10 atoms, 16 k-points, bands at 6 k-points): 51 s on 16 vCPUs (AMD EPYC)."]}}